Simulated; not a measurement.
{"formula": "La4N2Se3", "space_group": "C2/c", "property": "doping limits", "method": {"name": "r²SCAN+rVV10 supercells of the charged native defects, at one k-point, corrected for their size, and set against HSE06's band edges", "program": "VASP 6.6.1, with our DFT code for the band edges and the permittivity, and pydefect 0.10.1 for the correction", "known_error": "Where two crystals' limits differed by 0.75 eV or more, the one with the lower value had reached the higher measured carrier density in 26 of 26 p-type pairs, mostly against three oxides, and 36 of 47 n-type ones, and in wide gaps the limits can be too hopeful by 0.7 eV or more."}, "notes": ["The limits are from vacancies of La, N and Se; interstitial La, N and Se; the antisites N on La, Se on N, Se on La, La on N, La on Se and N on Se. Net charges are in brackets, with any spin. With its electrons paired, each is taken at its usual charges, or, if it has none, at growing charges of both signs, up to one that is too great for it, and beyond 4 only as far as its ions' full charges lead. Unpaired electrons are tried where one of those states has a level for them. A listed state needn't be the defect's stable one anywhere in the gap, and at a high charge may include carriers that the host traps beside it. The supercell has 54 atoms, and its images lie 10.3 Å apart. There, at one mean-value k-point, away from Γ, VASP relaxed 143 defect structures with PBEsol, and then, with r²SCAN+rVV10, each defect's best at each charge that it held. A relaxation stops, often at its first step in the second functional, once it is predicted to gain under 4 meV more in the first or 8 meV in the second, and that gain is counted. One that runs out of steps may have up to 50 meV left. The size correction (after Kumagai and Oba) uses a static permittivity of 15 to 23 by axis.", "A limit is the Fermi level at which the first of these native defects costs nothing, and says nothing of whether a dopant dissolves or is shallow.", "The remaining notes are on the crystal's structure and ground state.", "The gap in r²SCAN+rVV10 is typically 20 to 30% too narrow, by our tests."], "caution": "Some of these results are doubtful; see the notes after them.", "structure": {"cell": {"a": 13.347, "b": 10.342, "c": 6.57, "beta": 89.96}, "sites": [["La", "8f", 0.1255, 0.1816, 0.0295], ["La", "8f", 0.1647, 0.422, 0.5741], ["N", "8f", 0.2058, 0.3745, 0.9164], ["Se", "4e", 0, 0.4031, 0.25], ["Se", "8f", 0.1162, 0.1308, 0.5356]], "relaxed_in": "r²SCAN+rVV10", "starting_structure": "a calculated one from the Materials Project"}, "values": {"host_band_gap_eV": 2.39, "p_type_limit_above_valence_band_eV": 0.84, "n_type_limit_below_conduction_band_eV": -0.8, "growth_for_these_limits": "the best for each doping"}, "ground_state": {"method": "r²SCAN+rVV10", "program": "our DFT code", "energy_above_hull_meV_per_atom": 0, "magnetic_order": "none"}, "notes_on_the_results": {"notes": ["Aligned by the mean electrostatic potential, HSE06's valence-band top lies 0.33 eV below r²SCAN+rVV10's, and its conduction-band bottom 0.18 eV above r²SCAN+rVV10's, whose gap is 1.88 eV with the supercell's settings. The chemical potentials are bounded by the crystal's competing phases, calculated in our DFT code with r²SCAN+rVV10 at 0 K, and by N₂ at 1000 K and 1 bar, with free energies from CODATA and the NIST-JANAF tables. Any lower form of its own formula is ignored.", "p-type limit: 0.84 eV, counted from the valence-band top into the gap. With the Fermi level there, the N vacancy (3+) costs nothing. This is in the growth that favours p-type doping most, with chemical potentials, counted from the elements at 0 K, of −2.71 eV for La, −1.03 eV for N and −2.17 eV for Se, in equilibrium with N₂ gas at 1000 K and 1 bar and solid La₃NSe₃ (structure by analogy).", "In that growth, with the Fermi level at the valence-band top, the formation energies, in the order in which the donors would pin it, are −2.52 eV for the N vacancy (3+), −1.60 eV for the Se vacancy (2+), −1.45 eV for the N vacancy (2+, spin 1/2), −1.59 eV for La on Se (5+), −1.64 eV for La on N (6+), −1.12 eV for La on N (5+, spin 1/2), −0.65 eV for interstitial La (3+), −0.37 eV for interstitial N (3+), −0.36 eV for La on Se (4+, spin 1/2), 0.02 eV for the Se vacancy (+, spin 1/2), 0.15 eV for La on N (4+), 0.27 eV for Se on N (+), 0.56 eV for interstitial N (2+, spin 1/2), 1.41 eV for La on Se (3+, spin 1), 2.12 eV for N on La (4+), 1.21 eV for interstitial La (2+, spin 1/2), 1.88 eV for La on N (3+, spin 1/2), 0.65 eV for the N vacancy (+), 1.78 eV for N on La (2+), 1.26 eV for interstitial N (+), 3.21 eV for La on Se (2+, spin 3/2), 3.83 eV for La on N (2+, spin 1), 4.06 eV for N on La (+, spin 1/2), 4.22 eV for Se on La (+), 5.19 eV for La on Se (+, spin 1) and 6.12 eV for La on N (+, spin 1/2). Where a defect costs more at a greater charge, by these energies it never takes that charge with the Fermi level in the gap. Around the N vacancy (3+), its 4 nearest La (at first 2.35 to 2.41 Å away) move about 0.3 Å outwards.", "n-type limit: −0.80 eV, counted from the conduction-band bottom into the gap, and so inside the band. Only with the Fermi level there would interstitial N (3−) and N on Se (−) cost nothing. This is in the growth that favours n-type doping most, with chemical potentials, counted from the elements at 0 K, of −0.65 eV for La, −2.56 eV for N and −3.89 eV for Se, in equilibrium with solid LaSe from the Materials Project.", "In that growth, with the Fermi level at the conduction-band bottom, the formation energies, in the order in which the acceptors would pin it, are 2.40 eV for interstitial N (3−), 0.80 eV for N on Se (−), 3.43 eV for the La vacancy (3−), 7.90 eV for N on La (6−), 3.19 eV for interstitial N (2−, spin 1/2), 6.44 eV for N on La (4−), 8.09 eV for N on La (5−, spin 1/2), 4.93 eV for La on Se (3−), 3.60 eV for interstitial Se (2−), 1.82 eV for the N vacancy (−, spin 1), 6.36 eV for N on La (3−, spin 1/2), 7.17 eV for Se on La (3−), 4.86 eV for the La vacancy (2−, spin 1/2), 5.11 eV for La on N (2−), 3.12 eV for interstitial N (−), 3.38 eV for La on Se (−), 7.31 eV for N on La (2−), 7.85 eV for Se on La (2−, spin 1/2), 4.56 eV for interstitial Se (−, spin 1/2), 4.93 eV for La on N (−, spin 1/2), 7.54 eV for N on La (−, spin 1/2) and 8.06 eV for Se on La (−). Where a defect costs more at a greater charge, by these energies it never takes that charge with the Fermi level in the gap. Interstitial N (3−) has 4 La at 2.40 Å.", "N on La (3+), Se on La (3+) and Se on La (2+) are left out, since each doesn't hold that charge here, and takes electrons from the valence band or from distant atoms. The N vacancy (3−), the N vacancy (2−), the Se vacancy (2−), the Se vacancy (−), Se on La (5−), Se on La (4−), La on N (4−), La on N (3−) and La on Se (2−) are left out, since each doesn't hold that charge here, and gives electrons to the conduction band or to distant atoms. Whether a defect holds a charge was tested only in PBEsol or r²SCAN, so a state that is left out might be held with the Fermi level between r²SCAN's band edge and HSE06's. The n-type limit lies beyond r²SCAN's own band edge, so such a state could pin the Fermi level sooner. A hole or an electron in a wide orbital that is made of a band's own states is taken to move with that band's edge from r²SCAN to HSE06. The formation energies above include that change, which is 0.18 eV for N on La (+, spin 1/2), 0.18 eV for La on N (+, spin 1/2), 0.36 eV for the N vacancy (−, spin 1), 0.36 eV for La on N (2−), 0.36 eV for La on N (−, spin 1/2) and 0.36 eV for La on Se (3−). Far inside a band, a charge state that wasn't calculated can form first. So may one that the defect doesn't hold at the band's edge. Such a limit can therefore be too hopeful, by up to about 1 eV.", "Another form of this crystal is 2 meV per atom lower, so this one may be unstable to a distortion that this supercell can't hold."]}, "run_times": {"this_property": ["Our DFT code, r²SCAN single point (18 atoms, 24 k-points): 17 s on 4 vCPUs (AMD EPYC).", "Our DFT code, r²SCAN single point (18 atoms, 90 k-points): 15 s on 16 vCPUs (AMD EPYC).", "Our DFT code, r²SCAN single point with band energies, 3 runs (18 atoms, 24 k-points): from 12 s (bands at 63 k-points) to 19 s (bands at 66 k-points) on 16 vCPUs, summing to 46 s.", "Our DFT code, r²SCAN single point with band energies (18 atoms, 24 k-points, bands at 15 k-points): 21 s on 4 vCPUs (AMD EPYC).", "Our DFT code, HSE06 single point with band energies (18 atoms, 36 k-points, bands at 5 k-points): 4.5 min on 32 vCPUs (AMD EPYC).", "Our DFT code, r²SCAN single point with band energies (18 atoms, 50 k-points, bands at 4 k-points): 31 s on 4 vCPUs (AMD EPYC).", "Our DFT code, r²SCAN DFPT Γ-point phonons, permittivity and Born charges with their ground state (18 atoms, 32 k-points, further k-points of its own for the field's response): 83 s on 16 vCPUs (AMD EPYC).", "pydefect, finite-size charge corrections, 200 runs: 2 to 5 s each on 4 vCPUs (AMD EPYC), summing to 8.0 min.", "Its runs, timed or not, include those on the perfect crystal, and any on an element, but not those behind its hull of competing phases."]}}